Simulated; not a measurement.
{"formula": "Mg4Ni2GaAl", "space_group": "P-6m2", "property": "optical response and colour of a metal", "method": {"name": "r²SCAN", "program": "dft", "known_error": "In our tests on 21 metals, its reflectance near 633 nm missed the measured one by 4 percentage points in the median, but by 19 to 28 in copper, TiN and AuAl₂, and in an earlier test by 38 in VN."}, "notes": ["The spectrum is that of independent particles, without local fields or spin–orbit coupling. The free electrons' damping isn't calculated, but taken as 0.1 eV. The transitions between bands are smeared by 0.1 eV, and their lifetimes, which would smooth peaks and dips, are left out.", "A reflectance is a flat surface's at normal incidence, and the colour is that of its mirror reflection in daylight. They and ε are means over polarisations. The film is free-standing and has that mean ε, and the sunlight is AM1.5G. The sphere is far smaller than the wavelength, and a value for a range is a mean over photon energy. The dip is the lowest clear local minimum from 390 to 750 nm, and its place is only rough.", "The lowest plasmon is taken as the first energy at which ε₁ rises through zero with an ε₂ under 2, or under 5 if that zero is sharp. The strongest peak of energy loss can lie far higher. Over 8 eV ε₁ often grazes zero, so the plasmon can be many eV wide, and another zero could have counted. Its energy hasn't been tested against measurement."], "structure": {"cell": {"a": 4.227, "c": 8.558}, "sites": [["Mg", "2g", 0, 0, 0.3337], ["Mg", "2h", "1/3", "2/3", 0.1662], ["Ni", "1a", 0, 0, 0], ["Ni", "1d", "1/3", "2/3", 0.5], ["Ga", "1e", "2/3", "1/3", 0], ["Al", "1f", "2/3", "1/3", 0.5]], "relaxed_in": "r²SCAN", "starting_structure": "a calculated one from the Open Quantum Materials Database"}, "values": {"unscreened_plasma_energy_of_free_electrons_eV": 5.35, "least_unscreened_plasma_energy_over_polarisations_eV": 2.81, "polarisation_of_plasmon_and_onset": "across c", "lowest_plasmon_eV": 13.89, "interband_onset_eV": null, "reflectance_percent": {"450 nm": 50, "550 nm": 58, "633 nm": 63, "650 nm": 64}, "permittivity_at_633_nm": {"ε1": -3.7, "ε2": 20}, "dip_in_reflectance": {"wavelength_nm": 480, "reflectance_percent": 47}, "interband_ε2": {"0.5 eV": 28, "0.75 eV": 29, "1 eV": 15, "1.25 eV": 13, "1.5 eV": 25, "2 eV": 20, "3 eV": 23, "5 eV": 5.3}, "plasmonic_quality_−ε1/ε2_at_633_nm": 0.18, "colour_CIELAB": {"L*": 80, "a*": 4, "b*": 7, "C*": 8}, "sunlight_absorbed_by_an_opaque_piece_percent": 38, "daylight_through_a_10_nm_film_percent": 24, "width_of_hyperbolic_range_eV": 0.45, "absorption_of_a_small_sphere_in_water_um2_per_um3": {"400 to 700 nm": 14, "700 to 1350 nm": 4.1}, "mean_interband_ε2_from_800_to_2500_nm": 22}, "ground_state": {"method": "r²SCAN", "program": "dft", "energy_above_hull_meV_per_atom": 74, "magnetic_order": "none"}, "notes_on_the_results": {"notes": ["The free electrons' plasma energy is 5.35 eV (6.2 across c and 2.8 along c). The plasmon is given for light polarised across c, where the crystal conducts best. That polarisation's ε₁ first rises through zero at 2.46 eV, but with an ε₂ of 10 that is too damped to count as a plasmon. The lowest zero that is sharp, or has little loss, is the plasmon at 13.89 eV.", "Up to 8 eV, the mean ε₂ of the transitions between bands has local peaks of 41 at 0.6 eV, 31 at 1.6 eV and 23 at 3.0 eV. For light polarised across c, the ε₂ of the transitions between bands is already over 1 at 0.3 eV, the lowest energy that is looked at, so no onset is given. A clear window, in which it stays under 1 just above the plasmon, is looked for only where the plasmon lies under 5 eV.", "At 633 nm, by axis, ε is −11 + 16i across c and 10 + 30i along c. Depending on the polarisation, it reflects 66% across c and 56% along c, a contrast of 10 points.", "Between 0.5 and 5 eV, a small sphere of it in water absorbs with its most prominent peak at 2.40 eV, where its cross-section for each volume is 20 μm² per μm³ and ε is −1.8 + 10i for the polarisation that absorbs most. By 5 eV that cross-section has risen further, to 97. The sphere's plasmon needs ε₁ near −3.5 and a small ε₂.", "From 0.74 eV to 1.19 eV the crystal is hyperbolic: ε₁ is negative for one polarisation and positive for another, and in both larger in size than ε₂. The loss matters least at 0.88 eV, where ε is −48 + 30i across c and 15 + 6.2i along c. Its lower end is set by the positive ε₁, and just beyond it ε is 8.2 + 8.6i along c. Its upper end is set by the negative ε₁, and just beyond it ε is −18 + 18i across c."]}, "run_times": {"this_property": ["r²SCAN single point with independent-particle optics (8 atoms, 500 k-points, 97 bands, k·p interpolation between the k-points): 80 s on 4 vCPUs (Intel Xeon)."]}}